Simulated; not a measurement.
{"formula": "La2Ni2O5", "space_group": "C2/c", "property": "phonon spectrum", "method": {"name": "harmonic phonons by finite displacements in r²SCAN+U", "program": "The DFT code for the forces and phonopy 4.13 for the interpolation, with our own scripts for the force constants and sums", "known_error": "In our tests of r²SCAN on magnetic insulators, mostly with a U, the highest optical frequency at Γ, without any longitudinal shift, was typically 1% from the measured one and at worst 35% (17 crystals), and the entropy, which lacks the spins' part, up to 22% too low (4)."}, "notes": ["The force constants are from frozen waves at 6 distinct wavevectors, on a superlattice that is at least 11 Å across.", "The LO–TO splitting is from Born charges and ε∞ found by perturbation theory with PBEsol+U, on the crystal as relaxed in PBEsol+U, with a U of 6.2 eV on Ni, so the longitudinal modes and the highest frequency are less sure than the rest.", "The optical frequencies at Γ are without the shift of the longitudinal modes.", "The sums over the modes are given whether or not the crystal survives to each temperature, and leave out anharmonicity, thermal expansion and the spins' part.", "An instability between the calculated wavevectors could be missed, as could a weak one to a uniform strain.", "The Debye temperature is that of a Debye spectrum with the same mean frequency, and can lie far from the usual one, which rests on the sound waves.", "The dispersion's lines are in the reciprocal axes of the conventional cell, and run from Γ up to the wave that doubles the primitive cell. A point with * is interpolated, which is least sure for the lowest branches, and can make a real mode imaginary. At ζ = 0 the longitudinal modes have their shift for that direction.", "Wavevectors q are in the reciprocal axes of the conventional cell.", "The remaining notes are on the crystal's structure and ground state.", "In our tests on oxides of divalent Mn or Ni, the gap in r²SCAN with a U was mostly too narrow, by up to 1.8 eV.", "r²SCAN+U can choose the wrong magnetic order, or give one to a crystal that really has none."], "caution": "The crystal's structure or ground state is in some doubt; see the notes after the results.", "values": {"has_imaginary_modes": false, "highest_frequency_cm-1": 700, "optical_frequencies_at_gamma_cm-1": [64, 77, 79, 110, 112, 122, 137, 144, 145, 153, 154, 154, 159, 162, 162, 186, 190, 200, 208, 213, 225, 233, 233, 239, 259, 260, 274, 299, 309, 311, 334, 336, 337, 353, 386, 397, 403, 430, 435, 468, 498, 517, 527, 560, 568, 581, 583, 584, 622, 672, 673], "highest_longitudinal_frequency_at_gamma_cm-1": 700, "frequencies_at_zone_boundary_cm-1": {"q = (0, 0, 1/2)": [36, 36, 55, 55, 104, 104, 114, 114, 130, 130, 132, 132, 153, 153, 154, 154, 183, 183, 196, 196, 202, 202, 223, 223, 230, 230, 247, 247, 272, 272, 314, 314, 332, 332, 337, 337, 385, 385, 397, 397, 455, 455, 481, 481, 519, 519, 565, 565, 583, 583, 602, 602, 689, 689], "q = (1/2, 1/2, 0)": [50, 65, 76, 82, 95, 97, 107, 112, 121, 124, 127, 147, 152, 157, 174, 178, 188, 189, 192, 197, 200, 209, 225, 225, 227, 231, 242, 261, 271, 286, 298, 301, 307, 312, 339, 377, 381, 382, 386, 410, 445, 446, 468, 506, 534, 536, 550, 559, 564, 596, 616, 650, 672, 686], "q = (1/2, 1/2, 1/2)": [51, 76, 88, 92, 96, 106, 110, 113, 118, 121, 122, 134, 157, 169, 174, 182, 185, 191, 195, 196, 205, 208, 212, 214, 233, 235, 240, 255, 274, 280, 284, 304, 320, 323, 341, 353, 375, 381, 390, 414, 431, 454, 476, 494, 534, 534, 559, 560, 590, 590, 603, 604, 692, 695], "q = (1, 0, 0)": [60, 61, 73, 74, 76, 97, 106, 118, 121, 131, 140, 159, 166, 168, 169, 169, 173, 176, 192, 192, 198, 208, 215, 219, 227, 230, 251, 268, 276, 293, 293, 315, 319, 329, 360, 378, 379, 380, 384, 418, 440, 447, 448, 468, 524, 560, 572, 581, 586, 587, 595, 606, 670, 672], "q = (1, 0, 1/2)": [64, 64, 73, 73, 86, 86, 110, 110, 121, 121, 147, 147, 165, 165, 169, 169, 183, 183, 196, 196, 212, 212, 222, 222, 236, 236, 251, 251, 279, 279, 304, 304, 331, 331, 363, 363, 376, 376, 400, 400, 440, 440, 458, 458, 550, 550, 571, 571, 584, 584, 596, 596, 678, 678]}, "dispersion_cm-1": {"(ζ, 0, 0)": {"ζ = 0": [0, 0, 0, 64, 77, 79, 111, 112, 122, 137, 145, 146, 153, 154, 154, 159, 161, 186, 190, 196, 200, 208, 215, 225, 233, 233, 239, 259, 274, 287, 303, 309, 311, 334, 337, 353, 375, 386, 397, 418, 430, 468, 469, 498, 517, 527, 561, 568, 581, 584, 622, 644, 673, 673], "ζ = 1/2*": [51, 58, 71, 76, 94, 104, 110, 111, 124, 126, 133, 134, 152, 156, 166, 167, 180, 190, 197, 204, 205, 210, 212, 217, 227, 229, 250, 260, 272, 283, 289, 306, 314, 320, 357, 375, 377, 380, 398, 400, 440, 452, 473, 488, 525, 533, 559, 560, 573, 595, 613, 637, 673, 681], "ζ = 1": [60, 61, 73, 74, 76, 97, 106, 118, 121, 131, 140, 159, 166, 168, 169, 169, 173, 176, 192, 192, 198, 208, 215, 219, 227, 230, 251, 268, 276, 293, 293, 315, 319, 329, 360, 378, 379, 380, 384, 418, 440, 447, 448, 468, 524, 560, 572, 581, 586, 587, 595, 606, 670, 672]}, "(0, ζ, 0)": {"ζ = 0": [0, 0, 0, 64, 77, 79, 110, 112, 122, 137, 144, 145, 153, 154, 155, 159, 162, 184, 190, 191, 200, 208, 213, 230, 233, 233, 252, 260, 274, 282, 299, 309, 314, 334, 336, 337, 361, 397, 403, 430, 435, 436, 469, 498, 517, 527, 560, 581, 583, 583, 622, 629, 672, 673], "ζ = 1/2*": [37, 58, 67, 67, 86, 98, 109, 114, 120, 128, 136, 139, 148, 159, 172, 173, 179, 179, 190, 198, 209, 209, 217, 223, 229, 230, 254, 262, 264, 287, 296, 310, 311, 333, 341, 370, 370, 389, 396, 424, 429, 441, 461, 491, 527, 537, 550, 582, 587, 594, 613, 632, 671, 677], "ζ = 1": [60, 61, 73, 74, 76, 97, 106, 118, 121, 131, 140, 159, 166, 168, 169, 169, 173, 176, 192, 192, 198, 208, 215, 219, 227, 230, 251, 268, 276, 293, 293, 315, 319, 329, 360, 378, 379, 380, 384, 418, 440, 447, 448, 468, 524, 560, 572, 581, 586, 587, 595, 606, 670, 672]}, "(0, 0, ζ)": {"ζ = 0": [0, 0, 0, 64, 77, 79, 112, 112, 122, 137, 145, 150, 154, 154, 159, 161, 162, 186, 190, 198, 206, 208, 219, 225, 233, 233, 239, 259, 261, 274, 309, 311, 334, 334, 337, 353, 382, 386, 397, 418, 430, 459, 468, 498, 517, 527, 561, 568, 581, 583, 584, 622, 673, 697], "ζ = 1/4*": [16, 24, 61, 66, 73, 83, 115, 116, 129, 132, 143, 144, 148, 152, 157, 160, 169, 184, 190, 202, 202, 212, 223, 224, 227, 234, 235, 255, 260, 290, 298, 315, 331, 335, 340, 346, 383, 388, 394, 407, 443, 463, 464, 494, 518, 524, 562, 568, 583, 583, 588, 616, 678, 696], "ζ = 1/2": [36, 36, 55, 55, 104, 104, 114, 114, 130, 130, 132, 132, 153, 153, 154, 154, 183, 183, 196, 196, 202, 202, 223, 223, 230, 230, 247, 247, 272, 272, 314, 314, 332, 332, 337, 337, 385, 385, 397, 397, 455, 455, 481, 481, 519, 519, 565, 565, 583, 583, 602, 602, 689, 689]}}, "density_of_states": {"bin_width_cm-1": 40, "percent_of_modes": [0, 6, 9, 9, 13, 11, 6, 7, 4, 7, 3, 5, 2, 5, 7, 3, 1, 3]}, "mean_frequency_cm-1": 302, "mean_frequency_by_element_cm-1": {"La": 127, "Ni": 254, "O": 390}, "debye_temperature_of_the_mean_frequency_K": 579, "widest_gap_cm-1": 20, "branch_groups": [{"branches": 44, "range_cm-1": [0, 506], "kinetic_energy_percent": {"O": 48, "La": 27, "Ni": 25}}, {"branches": 8, "range_cm-1": [517, 650], "kinetic_energy_percent": {"O": 87, "Ni": 13}}, {"branches": 2, "range_cm-1": [670, 700], "kinetic_energy_percent": {"O": 90}}], "zero_point_energy_meV_per_atom": 56.1, "vibrational_free_energy_meV_per_atom": {"50 K": 56, "100 K": 54, "200 K": 42, "298 K": 22, "600 K": -77, "1000 K": -265}, "vibrational_entropy_J_per_K_mol_atoms": {"50 K": 1.8, "100 K": 6.4, "200 K": 15.7, "298 K": 23.2, "600 K": 38.7, "1000 K": 51.0}, "isochoric_heat_capacity_J_per_K_mol_atoms": {"50 K": 3.9, "100 K": 9.8, "200 K": 17.0, "298 K": 20.4, "600 K": 23.6, "1000 K": 24.4}, "isochoric_specific_heat_at_298_K_J_per_g_K": 0.386, "mean_on_site_force_constant_N_per_m": {"La": 170, "Ni": 288, "O": 169}, "rms_displacement_along_one_axis_at_298_K_Å": {"La": 0.08, "Ni": 0.07, "O": 0.095}, "rms_displacement_along_one_axis_at_0_K_Å": {"La": 0.034, "Ni": 0.038, "O": 0.06}, "rms_displacement_by_axis_at_298_K_Å": {"La": {"a": 0.077, "b": 0.082, "c": 0.081}, "Ni": {"a": 0.067, "b": 0.072, "c": 0.07}, "O": {"a": 0.087, "b": 0.09, "c": 0.106}}}, "structure": {"cell": {"a": 7.837, "b": 7.805, "c": 7.513, "beta": 94.45}, "sites": [["La", "8f", 0.2483, 0.238, 0.2493], ["Ni", "4a", 0, 0, 0], ["Ni", "4b", 0, 0.5, 0], ["O", "4e", 0, 0.5561, 0.25], ["O", "8f", 0.0316, 0.2329, 0.4563], ["O", "8f", 0.2317, 0.0364, 0.9752]], "relaxed_in": "r²SCAN+U (U = 2.4 eV on Ni)", "starting_structure": "a calculated one from the Materials Project"}, "ground_state": {"method": "r²SCAN+U", "program": "dft", "energy_above_hull_meV_per_atom": 92, "magnetic_order": "antiferromagnetic"}, "notes_on_the_results": {"notes": ["The zone's boundary is listed only where a wave doubles the cell. The softest mode there has 62% of its kinetic energy on La, 21% on O and 17% on Ni. O moves furthest.", "The forces are those of its calculated antiferromagnetic order at 0 K.", "The remaining notes are on the crystal's structure and ground state.", "Another structure of this formula, one from the Materials Project in space group Ima2, lies 15 meV per atom below the crystal."]}, "run_times": {"this_property": ["r²SCAN+U single point, 134 runs (spin-polarised): from 35 s (18 atoms, 128 k-points) to 4.4 min (36 atoms, 64 k-points) on 16 vCPUs, summing to 3.9 h.", "PBEsol+U single point, 4 runs (18 atoms, spin-polarised): from 13 s (30 k-points, light settings) to 20 s (45 k-points) on 4 vCPUs (AMD EPYC), summing to 65 s.", "PBEsol+U single point (18 atoms, 192 k-points, spin-polarised): 41 s on 16 vCPUs (AMD EPYC).", "PBEsol+U search for the lowest filling of the orbitals, 2 runs (18 atoms, 16 k-points, spin-polarised, light settings): 14 to 69 s each on 4 vCPUs (AMD EPYC).", "PBEsol+U relaxation (18 atoms, 45 k-points, spin-polarised, 6 steps): 15 s on 16 vCPUs (AMD EPYC).", "PBEsol+U single point with band energies, 3 runs (18 atoms, 192 k-points, spin-polarised): from 24 s (bands at 30 k-points) to 30 s (bands at 58 k-points) on 16 vCPUs (AMD EPYC), summing to 79 s.", "PBEsol+U DFPT permittivity and Born charges with their ground state (18 atoms, 72 k-points, 288-point k-mesh for the field's response in a reduced basis, spin-polarised): 5.7 min on 32 vCPUs (AMD EPYC).", "phonopy, phonon spectrum and thermal properties from given force constants (18 atoms): 6 s on 4 vCPUs (AMD EPYC).", "phonopy, phonon density of states from given force constants (18 atoms): 3 s on 4 vCPUs (AMD EPYC).", "phonopy, phonon dispersion from given force constants (18 atoms): 2 s on 4 vCPUs (AMD EPYC).", "Together these used 66 vCPU-hours."]}}